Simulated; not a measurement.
{"formula": "Mg5AuZn2", "space_group": "I4/mcm", "property": "Bader charges", "method": {"name": "r²SCAN, with Bader's analysis of the density", "program": "our DFT code", "known_error": "In our tests on over 100 crystals, our DFT code's and VASP's mean charges of an element differed by 0.01 e in the median, and by about 0.3 e at most, in perchlorates, where our DFT code's match a calculation with all the electrons."}, "notes": ["A Bader charge is not an oxidation state: in a salt it's usually smaller, and in an alloy it also counts how the atoms share the space.", "Our own script averages the atoms' charges, and gives any maximum of the density on a bond between two like atoms of a non-metal or metalloid to those atoms.", "Electrons between the atoms, as in an electride, count as an atom's unless the density has a maximum there.", "The values leave out spin–orbit coupling."], "values": {"mean_charges_e": {"Mg": 1.47, "Au": -3.36, "Zn": -2.0}, "mean_basin_volumes_Å3": {"Mg": 7.6, "Au": 48.7, "Zn": 32.9}}, "structure": {"cell": {"a": 6.953, "c": 12.6}, "sites": [["Mg", "4c", 0, 0, 0], ["Mg", "16l", 0.1701, 0.6701, 0.1509], ["Au", "4a", 0, 0, 0.25], ["Zn", "8h", 0.3751, 0.8751, 0]], "relaxed_in": "r²SCAN", "starting_structure": "a calculated one from the Alexandria database"}, "ground_state": {"method": "r²SCAN", "program": "our DFT code", "energy_above_hull_meV_per_atom": 56, "magnetic_order": "none"}, "run_times": {"this_property": ["Our DFT code, r²SCAN single point with Bader charges (16 atoms, 288 k-points): 39 s on 4 vCPUs (AMD EPYC)."]}}